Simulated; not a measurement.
{"formula": "TiCr2AlC2", "space_group": "P6_3/mmc", "property": "core-level shift in X-ray photoemission", "of": {"line": "C 1s", "reference": "graphite, in space group 194"}, "method": {"name": "r²SCAN without spin–orbit coupling, with a core electron lifted to the Fermi level on one atom in a supercell of 96 atoms, and the valence electrons relaxed (ΔSCF). Our own script subtracts the reference crystal's result", "program": "VASP 6.6.1", "known_error": "Our only tests on magnets were ten lines of Fe, Co, Ni, NiO, Co₃Sn₂S₂, CuBi₂O₄ and VN (to which r²SCAN gives moments), of which divalent Cu's lay 1.5 eV below the measured one, and the others from 0.7 below to 0.4 above, while in ionic oxides without moments most lines were about 1 eV too high."}, "notes": ["A positive shift is a higher binding energy than the reference's. The initial-state part is from the level's depth in the ground state, and the screening part is positive where the hole is screened less well than in the reference. Satellites, vibrations and surfaces are left out.", "The level's depth is from the crystal's own cell, and the screening part from two runs of the supercell with the same settings, with the hole and without. There the hole's atom is a species of its own, and the others may have softer PAW files.", "The reference was calculated at its measured structure.", "The remaining notes are on the crystal's structure and ground state.", "r²SCAN can give a metal moments that are too large, or that the real one lacks, and can choose the wrong order."], "caution": "The crystal's structure or ground state is in some doubt; see the notes after the results.", "values": {"binding_energy_from_the_fermi_level_eV": 281.94, "binding_energy_shift_eV": -2.46, "initial_state_part_eV": -1.13, "screening_part_eV": -1.33, "counted_from": "the Fermi level", "reference_counted_from": "the Fermi level"}, "structure": {"cell": {"a": 2.937, "c": 17.887}, "sites": [["Ti", "2a", 0, 0, 0], ["Cr", "4f", "1/3", "2/3", 0.1316], ["Al", "2b", 0, 0, 0.25], ["C", "4f", "1/3", "2/3", 0.5737]], "relaxed_in": "r²SCAN", "starting_structure": "a calculated one from the Materials Cloud three-dimensional crystals database, as copied in the data set Massive Atomic Diversity"}, "ground_state": {"method": "r²SCAN", "program": "our DFT code", "energy_above_hull_meV_per_atom": 0, "magnetic_order": "antiferromagnetic"}, "notes_on_the_results": {"notes": ["The spins were started in the crystal's antiferromagnetic order. The reference, graphite, is calculated with no moments allowed, so any shift includes what the moments themselves do.", "The remaining notes are on the crystal's structure and ground state.", "A non-collinear magnetic order, of which none was calculated, is likely to be lower.", "In its magnetic order, a distortion shifts atoms by up to 0.01 Å, which is averaged out in the structure that is given."]}, "run_times": {"this_property": ["VASP, r²SCAN ground state with its core levels, 2 runs: 23 s (4 atoms, 7,290 k-points) and 1.8 h (48 atoms, 168 k-points, spin-polarised) on 16 vCPUs (AMD EPYC).", "VASP, r²SCAN ΔSCF core-level binding energy from a ground state and a core-hole run, 2 runs (96 atoms): 6.3 min (48 k-points) and 6.7 h (32 k-points, spin-polarised) on 16 vCPUs (AMD EPYC).", "Together these used 137 vCPU-hours.", "Its runs, timed or not, include those on its reference."]}}